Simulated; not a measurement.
{"formula": "CoInGaO4", "space_group": "Imma", "property": "relaxed structure and formation energy", "method": {"name": "r²SCAN+U (U = 2.3 eV on Co)", "program": "dft", "known_error": "On oxides and halides with a U in our tests, it missed measured formation enthalpies by 0.03 eV per atom and volumes by 1% on average. Its competing phases and elements may have used any of our builds. Put on one zero, their energies agreed within 0.13 meV per atom in nine of ten, but about one magnetic run in fifty ended in another state."}, "notes": ["A learned potential took the relaxation's first steps, and DFT finished it. No distortion of lower symmetry was looked for, except any that an order of spins or orbitals brings, so the crystal may be unstable against one.", "The hull is built from a list of measured and predicted phases of these elements, in the same method. Most of those were relaxed by a learned potential and then loosely by DFT, which in a few left the potential's cell as it was.", "The energies of the metals with a U, and of O₂, F₂ and Cl₂, each have a shift that is fitted to measured formation enthalpies.", "A label such as O1 counts that element's sites, in the structure's order.", "Our list of phases has no other structure of this formula, so none was compared.", "Its gap is called direct or indirect in the zone of the magnetic cell, which is twice as large as the crystal's primitive cell and folds its bands.", "In our tests on oxides, the gap in r²SCAN with a U missed measured ones by 0.5 eV on average, and was about as often too wide as too narrow.", "r²SCAN+U can choose the wrong magnetic order, or give one to a crystal that really has none."], "caution": "Some of these results are doubtful; see the notes after them.", "values": {"formation_energy_eV_per_atom": -1.805, "energy_above_hull_meV_per_atom": 42, "band_gap_eV": 1.61, "gap_is_direct": true, "least_direct_gap_eV": 1.61, "density_g_per_cm3": 6.4, "volume_Å3_per_atom": 11.4, "magnetic_order": "antiferromagnetic", "kind_of_order_is_decided_in_this_method": true, "net_moment_μB_per_formula_unit": 0.0, "dimensions_of_bonding": 3, "is_polar": false, "nearest_neighbours_Å": {"Ga–O": 1.88, "Co–O": 2.13, "In–O": 2.15}, "neighbours": {"Co": "6 O at 2.13 Å [CoO₆ octahedron]", "In": "6 O (4 at 2.15 and 2 at 2.16 Å) [InO₆ octahedron]", "Ga": "4 O at 1.88 Å [GaO₄ tetrahedron, angles 106 to 114°]", "O1": "1 Ga at 1.88 Å, 2 Co at 2.13 Å and 1 In at 2.16 Å", "O2": "1 Ga at 1.88 Å, 1 Co at 2.13 Å and 2 In at 2.15 Å"}, "shortest_distances_of_other_pairs_Å": {"Co–Co": 3.0, "Co–In": 3.04, "In–In": 3.09, "In–Ga": 3.54, "Co–Ga": 3.59, "Ga–Ga": 3.64}, "lowest_mixture_of_other_formulas": [{"formula": "CoGa2O4", "space_group": "Fd-3m", "share_of_atoms": 0.5, "formation_energy_eV_per_atom": -1.956, "structure_is_from": "the Materials Project"}, {"formula": "In2O3", "space_group": "Ia-3", "share_of_atoms": 0.357, "formation_energy_eV_per_atom": -1.94, "structure_is_from": "the Materials Project"}, {"formula": "CoO", "space_group": "P6_3mc", "share_of_atoms": 0.143, "formation_energy_eV_per_atom": -1.233, "structure_is_from": "the Materials Project"}], "energy_above_that_mixture_meV_per_atom": 42}, "structure": {"cell": {"a": 5.998, "b": 6.188, "c": 8.599}, "sites": [["Co", "4c", 0.25, 0.25, 0.25], ["In", "4a", 0, 0, 0], ["Ga", "4e", 0, 0.25, 0.6299], ["O", "8h", 0, 0.0053, 0.2506], ["O", "8i", 0.2498, 0.25, 0.0022]], "relaxed_in": "r²SCAN+U (U = 2.3 eV on Co)", "before_relaxation": {"source": "a calculated one from the Alexandria database", "space_group": "Imma", "cell": {"a": 6.066, "b": 6.252, "c": 8.704}, "sites": [["Co", "4c", 0.25, 0.25, 0.25], ["In", "4a", 0, 0, 0], ["Ga", "4e", 0, 0.25, 0.6299], ["O", "8h", 0, 0.0073, 0.2512], ["O", "8i", 0.25, 0.25, 0.0027]]}}, "notes_on_the_results": {"notes": ["Through its 6 O, Co shares edges with 2 Co and 4 In, and corners with 6 Ga. Through its 6 O, In shares edges with 4 Co and 2 In, and corners with 6 Ga. Through its 4 O, Ga shares corners with 6 Co and 6 In.", "The formation energy is relative to Co's fitted energy, tetragonal In, α-Ga and O₂'s fitted energy.", "The CoO in the mixture lies 4 meV per atom below its usual form, which is in space group Fm-3m (COD 1533087).", "Occupations of the d shells' natural orbitals, out of 1 for each spin, with U = 2.3 eV on Co: Co, majority 1.00 × 3, 0.99 × 2 and minority 0.99 × 2, 0.13, 0.11, 0.04.", "The electrons with a U may settle in several states, and this is the lowest that a search found in this cell."]}, "run_times": {"relaxation_and_ground_state": ["The learned potential PET-OMat, first guess at the structure, which DFT may not use (14 atoms): 9 s on 4 vCPUs (AMD EPYC).", "r²SCAN+U single point, 11 runs: from 8 s (14 atoms, 4×4×4 k-mesh, light settings) to 22 s (28 atoms, 24 k-points, spin-polarised, light settings) on 4 vCPUs (AMD EPYC), summing to 3.0 min.", "r²SCAN+U single point, 6 runs (spin-polarised): from 9 s (28 atoms, 32 k-points, light settings) to 23 s (28 atoms, 144 k-points) on 16 vCPUs (AMD EPYC), summing to 75 s.", "r²SCAN+U search for the lowest filling of the orbitals, 2 runs (spin-polarised, light settings): 30 s (28 atoms, 8 k-points) and 53 s (14 atoms, 16 k-points) on 4 vCPUs (AMD EPYC).", "r²SCAN+U relaxation (14 atoms, 4×4×4 k-mesh, spin-polarised, 5 steps): 12 s on 16 vCPUs (AMD EPYC).", "r²SCAN+U single point with band energies, 2 runs (28 atoms, 144 k-points, spin-polarised): 28 s (bands at 4 k-points) and 39 s (bands at 72 k-points) on 16 vCPUs (AMD EPYC).", "Together these used 59 vCPU-minutes."]}}